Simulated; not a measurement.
{"formula": "PbZrV2O8", "space_group": "P-3m1", "property": "band gap", "method": {"name": "HSE06, without phonons or spin–orbit coupling, but for the values that name the coupling", "program": "dft"}, "notes": ["The change that spin–orbit coupling makes to the gap is from HSE06 made self-consistent with it."], "structure": {"cell": {"a": 5.638, "c": 6.892}, "sites": [["Pb", "1a", 0, 0, 0], ["Zr", "1b", 0, 0, 0.5], ["V", "2d", "1/3", "2/3", 0.2288], ["O", "2d", "1/3", "2/3", 0.9924], ["O", "6i", 0.1644, 0.8356, 0.3078]], "relaxed_in": "r²SCAN", "starting_structure": "a calculated one from the Alexandria database"}, "values": {"band_gap_eV": 4.5, "gap_type": "indirect", "valence_top_at": "H", "conduction_bottom_at": "Γ", "least_direct_gap_eV": 4.57, "least_direct_gap_at": "Γ", "band_gap_with_spin_orbit_eV": 4.42, "least_direct_gap_with_spin_orbit_eV": 4.52}, "ground_state": {"method": "r²SCAN", "program": "dft", "energy_above_hull_meV_per_atom": 32, "band_gap_eV": 3.45, "band_gap_with_spin_orbit_eV": 3.41, "magnetic_order": "none"}, "notes_on_the_results": {"on_the_method": {"known_error": "In our tests on 35 oxides of early transition metals to which it gave over 4 eV, HSE06's gap was always wider than the measured one, mostly an edge of absorption, by 1.0 eV on average."}}, "run_times": {"this_property": ["HSE06 single point with band energies (12 atoms, 36 k-points, bands at 3 k-points): 16 s on 16 vCPUs (Intel Xeon).", "HSE06 single point (12 atoms, 18 k-points): 10 s on 16 vCPUs (Intel Xeon).", "HSE06+SOC single point (12 atoms, 18 k-points): 66 s on 16 vCPUs (Intel Xeon).", "Together these used 25 vCPU-minutes."]}}